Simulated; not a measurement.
{"formula": "SrPtIrO6", "space_group": "P312", "property": "magnetic ordering temperature, exchange couplings and magnons", "method": {"name": "r²SCAN fit to collinear orders' energies, with a classical Monte Carlo", "program": "The DFT code and UppASD 6.0.2", "known_error": "On insulators in our tests, it came within a quarter of the measured ordering temperature for 8 of 17, and was mostly too high."}, "notes": ["The couplings are from the energies of collinear orders, with the relaxed crystal held. 16 runs were made, in cells of up to 36 atoms. The k-meshes have 36 to 80 points.", "The magnons are from linear spin-wave theory without anisotropy.", "The Curie–Weiss temperature is much rougher than an ordering temperature, and can have the wrong sign where couplings compete.", "A coupling's neighbours are the number of such pairs that an atom of its first site has, on average.", "With the same couplings, quantum spins S would have mean-field and Curie–Weiss temperatures (S + 1)/S times as large as these classical ones.", "The values leave out spin–orbit coupling.", "The remaining notes are on the crystal's structure and ground state.", "The magnetic orders were compared without spin–orbit coupling, which is strong on Ir, and can change which is lowest.", "r²SCAN can choose the wrong magnetic order, or give one to a crystal that really has none."], "caution": "The crystal's structure or ground state is in some doubt; see the notes after the results.", "values": {"neel_temperature_K": 113, "mean_field_temperature_K": 152, "curie_weiss_temperature_K": 95, "model_keeps_the_order": true, "magnon_bandwidth_meV": 37, "fastest_magnon_speed_km_per_s": 6.1, "slowest_magnon_speed_km_per_s": 4.0, "mean_spins_with_what_they_induce_μB": {"Ir": 3.0}, "chief_couplings": [{"pair": "Ir–Ir", "distance_Å": 5.24, "neighbours": 6, "spins": "parallel", "J_meV": 5.41}, {"pair": "Ir–Ir", "distance_Å": 5.33, "neighbours": 2, "spins": "opposed", "J_meV": -1.16}, {"pair": "Ir–Ir", "distance_Å": 7.48, "neighbours": 6, "spins": "opposed", "J_meV": -0.61}, {"pair": "Ir–Ir", "distance_Å": 7.48, "neighbours": 6, "spins": "opposed", "J_meV": -0.24}, {"pair": "Ir–Ir", "distance_Å": 9.08, "neighbours": 6, "spins": "parallel", "J_meV": -0.09}]}, "structure": {"cell": {"a": 5.242, "c": 5.329}, "sites": [["Sr", "1a", 0, 0, 0], ["Pt", "1d", "1/3", "2/3", 0.5], ["Ir", "1f", "2/3", "1/3", 0.5], ["O", "6l", 0.3734, 0.0083, 0.6988]], "relaxed_in": "r²SCAN", "starting_structure": "a calculated one from the Alexandria database"}, "ground_state": {"method": "r²SCAN", "program": "dft", "energy_above_hull_meV_per_atom": 0, "magnetic_order": "antiferromagnetic"}, "notes_on_the_results": {"notes": ["They are fitted to E = −Σ J e·e over pairs of unit vectors, so a positive J favours parallel spins. There are 5 couplings, out to 9.1 Å, which take in those of longer bonds. The fit misses the energies by 0.05 meV per spin, where those energies span 26 meV per spin.", "All of one atom's couplings add up to: Ir +39.3 meV. In such a sum each counts as positive where it favours this order. In the model, parallel spins lie 7.4 meV per spin above this order, with the structure held.", "In the model this order is stable against every small turn, so no spiral, canting or other order lies lower.", "The remaining notes are on the crystal's structure and ground state.", "Without a U, the gap in r²SCAN of a compound with moments on an open d shell can be several times too narrow."]}, "run_times": {"this_property": ["r²SCAN single point, 2 runs (18 atoms, 75 k-points, spin-polarised): 32 to 37 s each on 4 vCPUs (AMD EPYC).", "r²SCAN single point, 14 runs (spin-polarised): from 13 s (18 atoms, 72 k-points) to 50 s (36 atoms, 54 k-points) on 16 vCPUs (AMD EPYC), summing to 6.6 min.", "UppASD, classical Heisenberg Monte Carlo temperature scan with the model's ground state and spin waves (2 spins and 26 couplings per cell, supercells of some thousands of spins): 19 s on 16 vCPUs (AMD EPYC).", "Together these used 1.9 vCPU-hours."]}}